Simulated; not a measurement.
{"formula": "KNpF8", "space_group": "P4/nmm", "property": "band gap", "method": {"name": "HSE06, without phonons or spin–orbit coupling, but for the values that name the coupling", "program": "dft", "known_error": "In our three tests on gaps that end in an empty f level, HSE06 without spin–orbit coupling lay 0 to 1.1 eV above the measured optical gap."}, "notes": ["The change that spin–orbit coupling makes to the gap is from HSE06 made self-consistent with it."], "structure": {"origin_choice": 2, "cell": {"a": 7.464, "c": 5.251}, "sites": [["K", "2a", 0.75, 0.25, 0], ["Np", "2c", 0.25, 0.25, 0.4091], ["F", "8i", 0.25, 0.0187, 0.6233], ["F", "8j", 0.0885, 0.0885, 0.185]], "relaxed_in": "r²SCAN", "starting_structure": "a guess, made by putting other elements into another crystal's structure, and relaxing or resizing it with learned potentials"}, "values": {"band_gap_eV": 3.42, "gap_type": "direct", "valence_top_at": "Z", "conduction_bottom_at": "Z", "least_direct_gap_eV": 3.42, "band_gap_with_spin_orbit_eV": 2.65, "least_direct_gap_with_spin_orbit_eV": 2.65}, "ground_state": {"method": "r²SCAN", "program": "dft", "energy_above_hull_meV_per_atom": 5, "band_gap_eV": 2.11, "band_gap_with_spin_orbit_eV": 1.47, "magnetic_order": "none"}, "run_times": {"this_property": ["HSE06 single point with band energies, 2 runs (20 atoms): 50 s (16 k-points, bands at 1 k-point) and 2.5 min (45 k-points, bands at 6 k-points) on 16 vCPUs (Intel Xeon).", "HSE06+SOC single point with band energies (20 atoms, 16 k-points, bands at 1 k-point): 3.9 min on 32 vCPUs (Intel Xeon).", "Together these used 2.9 vCPU-hours."]}}